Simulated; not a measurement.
{"property": "hyperfine couplings of a paramagnetic defect, as ESR and ENDOR would see them", "host": "monoclinic ZrO₂", "formula": "ZrO2", "defect": "Cl on a site of O next to Mg on a site of Zr", "symbol": "Cl_O–Mg_Zr", "charge": 0, "spin_S": "1/2", "lies_on": "site 2 of O's 2 kinds (3 Zr at a mean 2.09 Å in the crystal)", "method": "Every coupling is calculated by DFT, and not measured, in the plane-wave PAW program VASP 6.6.1 (a patched build), with the tensors as in Szász, Hornos, Marsman and Gali (Phys. Rev. B 88, 075202). Each is under its method's name: the screened hybrid HSE06; DD-PBE0, an unscreened hybrid with a share of 1/ε∞ = 0.206 of exact exchange (with ε∞ from r²SCAN in our DFT code); the meta-GGA r²SCAN; or the GGA PBEsol. With less exact exchange a trapped carrier tends to spread further. The cell has 144 sites, on r²SCAN's lattice from our DFT code, with the Γ point alone, a cutoff of 405 eV and the PAW files Cl_GW, Mg_pv, O and Zr_sv_GW. The starting structure and the spin came from an earlier search over sites, shapes and spins, in r²SCAN and HSE06 in our DFT code. HSE06 relaxed it at that spin, aiming at forces under 0.05 eV/Å. Each method was then made self-consistent at that one structure and spin, from HSE06's orbitals. The contact term includes VASP's perturbative term for the core's polarisation at O, which VASP finds with a GGA's potential in every method. It leaves out the frozen core's polarisation at Cl, Mg and Zr. The calculation is scalar-relativistic, with no spin–orbit coupling, and so has no g shift and no orbital term. It has no vibrations either. Nuclear spins, moments and abundances are from EasySpin's table, after Stone (IAEA INDC(NDS)-0658 and 0650).", "lab_check": "For nuclei other than transition-metal guests' own, the method passed its check against 73 measured couplings of 45 centres: HSE06's median error in a coupling's size was 7%, with 65 within 30%. DD-PBE0's was 7%, r²SCAN's 10% and PBEsol's 19%. HSE06's median error in 16 measured quadrupole couplings' sizes was 8%, and 58 of 71 centres had the point group of their source's model. Signs weren't checked, and many of the measured values were read from abstracts or from others' tables. Another 8 measured centres have no finished calculation.", "known_error": "In tests in HSE06 on a few centres, the largest coupling of the atom with the most spin changed by up to 7% in a cell twice as large (5 centres, in SiC, AlN, Si₃N₄ and HfO₂), by up to 3% with a higher cutoff and finer grids (9 centres), and by under 1% when relaxed further (10). In the first two of those tests, weaker couplings changed by up to 11% and 6%. All of those were at the Γ point. For five more centres in smaller cells of InGaZnO₄, In₂O₃ and ZnO, three of them at a mean-value point, the higher cutoff and finer grids changed none by over 4%. In narrower gaps the spin reaches further, and the errors are larger: for Se⁺ in Si, in PBEsol, 512 sites on a mesh changed the nearest Si's coupling by about 20%, and a weaker one by over a factor of two. Each PAW file was tested on a few small radicals or free ions, against all-electron X2C in PySCF in the same functional, with the coupling's operator by our own code. Each isotope below has VASP's error in a for the worst test with s-like spin, and for the worst with pure p or d spin, whose a comes from polarisation alone, where there was such a test. Those errors are percentages of the all-electron HSE06 value, and a positive one lies on the side away from zero. With p or d spin, much of r²SCAN's and PBEsol's difference from HSE06 in a is this error in the core's treatment, so b and the atoms' spins compare the functionals more fairly. The field gradients weren't tested in that way. Quadrupole couplings of B, Zn, Ga, Ge and In may be somewhat off. Searching 61 defects again, with three times the random moves, found a lower state at 7 of their 183 stable charges (4%).", "definitions": "Couplings are for H = S·A·I, with the state's whole spin S, and include the sign of the isotope's magnetic moment. The isotropic part a is the contact term. The axial part b is half of the dipolar principal value of largest size, so an axial tensor has a + 2b along its axis and a − b across it. At g = 2, 28.0 MHz splits a line by 1 mT. Vzz is the electric field gradient's principal value of largest size, and η is |Vxx − Vyy|/|Vzz|. In the methods other than HSE06, b and Vzz are from the principal values whose axes lie nearest to HSE06's. An atom's spin is the net spin, in electrons, of all the space that is nearer to it than to any other atom, so a vacancy's is shared among its neighbours. The parts by angular momentum are those within its PAW sphere, which misses much of a diffuse orbital and can take in some of a neighbour's. Places are in Å from the defect's middle. They and the axes are in the Cartesian frame of the primitive cell below. A small v is a vacancy.", "notes": ["In the search this charge was never the lowest, at any Fermi level in the gap, so it would be seen only out of equilibrium, as after light or irradiation.", "A list of an atom's neighbours stops at twelve, so more can lie within its range of lengths.", "A small a of Zr is rough, and wasn't used in finding the point group. The couplings were calculated with VASP's fine grid doubled. "], "structure_in_HSE06": {"in_words": "One Cl lies 0.55 Å from a 3-fold site of O, with 1 Mg at 2.34 Å, 3 Zr at 2.49 to 3.26 Å and 8 O at 2.50 to 3.01 Å. One Mg lies 0.58 Å from a 7-fold site of Zr, with 5 O at 1.95 to 2.45 Å and 1 Cl at 2.34 Å. Those two atoms are 2.34 Å apart.", "atoms_as_element_x_y_z_spin": ["Cl -0.51 -1.04 0.21 0.10", "Mg 0.51 1.04 -0.21 0.00", "O 1.65 2.18 -1.29 0.00", "O -1.33 1.71 -0.43 0.01", "O 1.19 2.02 1.40 0.00", "O -0.30 -0.07 -2.09 0.78", "O 2.09 -0.62 -1.07 0.00", "Zr -2.68 -2.23 0.40 0.00", "Zr 0.09 -1.72 2.72 0.01", "O 1.67 -0.68 1.82 0.00", "O -1.37 -3.69 -0.28 0.00", "O -1.71 -2.75 2.24 0.01", "O -3.18 -0.65 -0.99 0.00", "O 1.11 -3.26 1.42 0.00"]}, "spin_on_all_atoms_by_element": {"HSE06": {"Cl": 0.1, "Mg": 0.0, "O": 0.92, "Zr": -0.02}, "DD-PBE0": {"Cl": 0.11, "Mg": 0.0, "O": 0.91, "Zr": -0.02}, "r²SCAN": {"Cl": 0.11, "Mg": 0.0, "O": 0.91, "Zr": -0.02}, "PBEsol": {"Cl": 0.13, "Mg": 0.0, "O": 0.89, "Zr": -0.02}}, "isotopes": {"³⁵Cl": {"I": "3/2", "γ/2π_MHz/T": 4.177, "Q_barn": -0.0817, "natural_abundance_percent": 75.78, "tests_on_radicals": {"with s-like spin": {"all_electron_a_in_HSE06_MHz": 75.1, "VASP's_error_percent": {"HSE06": 2, "r²SCAN": -10, "PBEsol": 9}}, "with pure p spin": {"all_electron_a_in_HSE06_MHz": -17.0, "VASP's_error_percent": {"HSE06": -28, "r²SCAN": 82, "PBEsol": -97}}, "VASP's_error_in_b_in_HSE06_percent": 0}}, "²⁵Mg": {"I": "5/2", "γ/2π_MHz/T": -2.608, "Q_barn": 0.199, "natural_abundance_percent": 10.0, "tests_on_radicals": {"with s-like spin": {"all_electron_a_in_HSE06_MHz": -177, "VASP's_error_percent": {"HSE06": 0, "r²SCAN": -6, "PBEsol": 0}}, "VASP's_error_in_b_in_HSE06_percent": 1}}, "¹⁷O": {"I": "5/2", "γ/2π_MHz/T": -5.774, "Q_barn": -0.0256, "natural_abundance_percent": 0.038, "tests_on_radicals": {"with s-like spin": {"all_electron_a_in_HSE06_MHz": -275, "VASP's_error_percent": {"HSE06": 3, "r²SCAN": 15, "PBEsol": 6}}, "with pure p spin": {"all_electron_a_in_HSE06_MHz": -58.8, "VASP's_error_percent": {"HSE06": 5, "r²SCAN": 69, "PBEsol": 19}}, "VASP's_error_in_b_in_HSE06_percent": 2}}, "⁹¹Zr": {"I": "5/2", "γ/2π_MHz/T": -3.975, "Q_barn": -0.176, "natural_abundance_percent": 11.22, "tests_on_radicals": {"with pure d spin": {"all_electron_a_in_HSE06_MHz": 241, "VASP's_error_percent": {"HSE06": 16, "r²SCAN": 58}}, "with s-like spin": {"all_electron_a_in_HSE06_MHz": -255, "VASP's_error_percent": {"HSE06": -12, "r²SCAN": -9, "PBEsol": -10}}, "VASP's_error_in_b_in_HSE06_percent": 0}}}, "about_the_shells": "No symmetry was imposed on the runs. The approximate point group has those of the crystal's operations that keep the nearby atoms within 0.07 Å (0.2 Å in a flexible network, if its bonds match), and the main spins and their couplings within 15%, in HSE06 or on a mesh if one was run. Spins and tensors are averaged over it, since the supercell and its k-point often have less symmetry than the defect. Where they split like nuclei by more than that, the group found is too low. A shell is the nuclei of one element that lie about as far from the defect's middle and whose principal values match within about 5% of the largest, by symmetry or by chance. Its values are their mean, and its place, neighbours and axis are those of one of them. Only the defect's own atoms, those with the most spin and the most strongly coupled are given, and none that lies nearly as close to the defect's image in the next cell. The values are for one frozen structure, whose spin can be gathered on fewer atoms than ESR finds. A real centre that hops or tunnels between like distortions shows their average, and one on another of the host's sites may differ.", "approximate_point_group": "C1", "shells": [{"nucleus": "³⁵Cl", "count": 1, "role": "the defect's own", "place_Å": "-0.51 -1.04 0.21", "from_the_nearest_atom_with_the_most_spin_Å": 2.5, "neighbours": "1 Mg at 2.34 Å, 3 Zr at 2.49 to 3.26 Å and 1 O at 2.50 Å", "spin_on_each_atom": {"HSE06": 0.104, "DD-PBE0": 0.109, "r²SCAN": 0.112, "PBEsol": 0.128}, "spin_in_its_sphere_in_HSE06": {"s": 0.007, "p": 0.083, "d": 0.003}, "isotropic_a_MHz": {"HSE06": 49.1, "DD-PBE0": 47.0, "r²SCAN": 47.8, "PBEsol": 35.3}, "axial_b_MHz": {"HSE06": 20.4, "DD-PBE0": 21.2, "r²SCAN": 21.6, "PBEsol": 24.5}, "principal_values_in_HSE06_MHz": [90.0, 28.7, 28.7], "axis_of_b_in_HSE06": "-0.04 -0.33 0.94", "quadrupole_coupling_eQVzz/h_MHz": {"HSE06": -16.3, "DD-PBE0": -16.7, "r²SCAN": -16.1, "PBEsol": -18.2}, "η_in_HSE06": 0.83}, {"nucleus": "²⁵Mg", "count": 1, "role": "the defect's own", "place_Å": "0.51 1.04 -0.21", "from_the_nearest_atom_with_the_most_spin_Å": 2.33, "neighbours": "5 O at 1.95 to 2.45 Å and 1 Cl at 2.34 Å", "spin_on_each_atom": {"HSE06": -0.001, "DD-PBE0": -0.001, "r²SCAN": -0.001, "PBEsol": -0.001}, "spin_in_its_sphere_in_HSE06": {"s": -0.001}, "isotropic_a_MHz": {"HSE06": 1.31, "DD-PBE0": 1.28, "r²SCAN": 1.06, "PBEsol": 1.01}, "axial_b_MHz": {"HSE06": -0.23, "DD-PBE0": -0.22, "r²SCAN": -0.2, "PBEsol": -0.18}, "principal_values_in_HSE06_MHz": [1.61, 1.47, 0.85], "axis_of_b_in_HSE06": "0.34 0.43 0.84", "quadrupole_coupling_eQVzz/h_MHz": {"HSE06": -7.73, "DD-PBE0": -7.63, "r²SCAN": -7.69, "PBEsol": -7.01}, "η_in_HSE06": 0.49}, {"nucleus": "¹⁷O", "count": 1, "role": "the one with the most spin in HSE06", "place_Å": "-0.30 -0.07 -2.09", "neighbours": "2 Zr at 2.14 to 2.15 Å and 1 Mg at 2.33 Å", "spin_on_each_atom": {"HSE06": 0.776, "DD-PBE0": 0.754, "r²SCAN": 0.705, "PBEsol": 0.573}, "spin_in_its_sphere_in_HSE06": {"s": 0.011, "p": 0.639}, "isotropic_a_MHz": {"HSE06": -46.5, "DD-PBE0": -42.2, "r²SCAN": -87.6, "PBEsol": -24.1}, "core's_part_of_a_in_HSE06_MHz": 102, "axial_b_MHz": {"HSE06": -119, "DD-PBE0": -116, "r²SCAN": -110, "PBEsol": -86.9}, "principal_values_in_HSE06_MHz": [-284, 72.6, 72.1], "axis_of_b_in_HSE06": "-0.14 -0.35 0.93", "quadrupole_coupling_eQVzz/h_MHz": {"HSE06": -13.6, "DD-PBE0": -13.3, "r²SCAN": -12.2, "PBEsol": -9.4}, "η_in_HSE06": 0.26}, {"nucleus": "¹⁷O", "count": 1, "place_Å": "0.10 -0.94 -4.46", "from_the_nearest_atom_with_the_most_spin_Å": 2.56, "neighbours": "3 Zr at 2.06 to 2.17 Å", "spin_on_each_atom": {"HSE06": 0.079, "DD-PBE0": 0.086, "r²SCAN": 0.101, "PBEsol": 0.121}, "spin_in_its_sphere_in_HSE06": {"s": 0.002, "p": 0.071}, "isotropic_a_MHz": {"HSE06": -14.5, "DD-PBE0": -13.8, "r²SCAN": -19.5, "PBEsol": -10.4}, "core's_part_of_a_in_HSE06_MHz": 11.6, "axial_b_MHz": {"HSE06": -13.8, "DD-PBE0": -14.8, "r²SCAN": -17.0, "PBEsol": -19.0}, "principal_values_in_HSE06_MHz": [-42.1, -0.88, -0.49], "axis_of_b_in_HSE06": "-0.26 0.57 0.78", "quadrupole_coupling_eQVzz/h_MHz": {"HSE06": 0.99, "DD-PBE0": 1.05, "r²SCAN": 1.19, "PBEsol": 1.31}, "η_in_HSE06": 0.98}, {"nucleus": "¹⁷O", "count": 1, "place_Å": "-0.82 2.41 -2.99", "from_the_nearest_atom_with_the_most_spin_Å": 2.69, "neighbours": "3 Zr at 2.05 to 2.13 Å", "spin_on_each_atom": {"HSE06": 0.029, "DD-PBE0": 0.032, "r²SCAN": 0.041, "PBEsol": 0.054}, "spin_in_its_sphere_in_HSE06": {"s": 0.001, "p": 0.027}, "isotropic_a_MHz": {"HSE06": -6.04, "DD-PBE0": -5.83, "r²SCAN": -8.21, "PBEsol": -4.78}, "core's_part_of_a_in_HSE06_MHz": 4.39, "axial_b_MHz": {"HSE06": -5.37, "DD-PBE0": -5.77, "r²SCAN": -7.02, "PBEsol": -8.57}, "principal_values_in_HSE06_MHz": [-16.8, -0.85, -0.48], "axis_of_b_in_HSE06": "-0.44 0.90 0.05", "quadrupole_coupling_eQVzz/h_MHz": {"HSE06": -0.97, "DD-PBE0": -0.94, "r²SCAN": -0.89, "PBEsol": -0.9}, "η_in_HSE06": 0.69}, {"nucleus": "⁹¹Zr", "count": 1, "place_Å": "0.96 -1.71 -2.63", "from_the_nearest_atom_with_the_most_spin_Å": 2.14, "neighbours": "7 O at 2.09 to 2.21 Å and 1 Cl at 3.26 Å", "spin_on_each_atom": {"HSE06": -0.013, "DD-PBE0": -0.013, "r²SCAN": -0.013, "PBEsol": -0.011}, "spin_in_its_sphere_in_HSE06": {"s": -0.002, "p": -0.001, "d": -0.01}, "isotropic_a_MHz": {"HSE06": 11.7, "DD-PBE0": 10.6, "r²SCAN": 10.3, "PBEsol": 8.73}, "axial_b_MHz": {"HSE06": -0.55, "DD-PBE0": -0.54, "r²SCAN": -0.58, "PBEsol": -0.47}, "principal_values_in_HSE06_MHz": [12.7, 11.9, 10.6], "axis_of_b_in_HSE06": "0.78 0.62 -0.01", "quadrupole_coupling_eQVzz/h_MHz": {"HSE06": -35.5, "DD-PBE0": -35.3, "r²SCAN": -34.8, "PBEsol": -33.1}, "η_in_HSE06": 0.02}, {"nucleus": "⁹¹Zr", "count": 1, "place_Å": "-2.14 1.03 -2.22", "from_the_nearest_atom_with_the_most_spin_Å": 2.15, "neighbours": "7 O at 2.05 to 2.33 Å", "spin_on_each_atom": {"HSE06": -0.01, "DD-PBE0": -0.01, "r²SCAN": -0.011, "PBEsol": -0.009}, "spin_in_its_sphere_in_HSE06": {"s": -0.002, "p": -0.001, "d": -0.008}, "isotropic_a_MHz": {"HSE06": 10.7, "DD-PBE0": 9.86, "r²SCAN": 10.1, "PBEsol": 8.78}, "axial_b_MHz": {"HSE06": 0.54, "DD-PBE0": 0.49, "r²SCAN": 0.44, "PBEsol": 0.28}, "principal_values_in_HSE06_MHz": [11.8, 10.5, 9.86], "axis_of_b_in_HSE06": "-0.65 0.66 -0.37", "quadrupole_coupling_eQVzz/h_MHz": {"HSE06": 27.3, "DD-PBE0": 26.9, "r²SCAN": 25.7, "PBEsol": 24.2}, "η_in_HSE06": 0.85}, {"nucleus": "⁹¹Zr", "count": 1, "place_Å": "0.09 -1.72 2.72", "from_the_nearest_atom_with_the_most_spin_Å": 5.1, "neighbours": "6 O at 2.05 to 2.25 Å and 1 Cl at 2.67 Å", "spin_on_each_atom": {"HSE06": 0.009, "DD-PBE0": 0.009, "r²SCAN": 0.008, "PBEsol": 0.009}, "spin_in_its_sphere_in_HSE06": {"s": 0.001, "p": 0.001, "d": 0.003}, "isotropic_a_MHz": {"HSE06": -2.87, "DD-PBE0": -2.55, "r²SCAN": -2.65, "PBEsol": -1.14}, "axial_b_MHz": {"HSE06": -1.75, "DD-PBE0": -1.8, "r²SCAN": -1.91, "PBEsol": -1.97}, "principal_values_in_HSE06_MHz": [-6.36, -1.19, -1.06], "axis_of_b_in_HSE06": "0.30 -0.37 0.88", "quadrupole_coupling_eQVzz/h_MHz": {"HSE06": -44.9, "DD-PBE0": -44.9, "r²SCAN": -44.1, "PBEsol": -43.2}, "η_in_HSE06": 0.35}], "agreement_between_methods": {"about": "Each is against HSE06. The overlap is 1 − Σ|s − s′|/Σ(|s| + |s′|) over all atoms, and is 1 where their spins are the same. The counts and the mean are over the shells above that have a principal value of 5 MHz or more in HSE06, and the mean is of the changes' sizes, in the principal value whose axis lies nearest to that of HSE06's largest. DD-PBE0 has nearly HSE06's share of exact exchange in this host, so their agreement is little test.", "DD-PBE0": {"overlap_of_the_atoms'_spins": 0.98, "shells_with_the_same_sign_of_a": "7 of 7", "same_strongest_shell": true, "mean_change_in_the_largest_principal_value_percent": 5}, "r²SCAN": {"overlap_of_the_atoms'_spins": 0.93, "shells_with_the_same_sign_of_a": "7 of 7", "same_strongest_shell": true, "mean_change_in_the_largest_principal_value_percent": 13}, "PBEsol": {"overlap_of_the_atoms'_spins": 0.81, "shells_with_the_same_sign_of_a": "7 of 7", "same_strongest_shell": true, "mean_change_in_the_largest_principal_value_percent": 21}}, "host_crystal": {"space_group": "P2_1/c", "primitive_cell_Å": ["5.1534 0.0000 -0.0098", "0.0000 5.2249 0.0000", "-0.8617 0.0000 5.2606"], "supercell_matrix": [[-1, -2, -1], [1, -2, 1], [-2, 1, 1]], "nearest_image_Å": 12.5}, "run_times": ["a rough start in PBEsol or PBEsol+U, an HSE06 relaxation, and the couplings in HSE06 and then in the three other methods, in VASP (144 atoms): 16,328 s on 16 vCPUs (AMD EPYC)."]}